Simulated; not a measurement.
{"formula": "SrZnOS", "space_group": "Pnma", "property": "band gap", "method": {"name": "HSE06, without phonons or spin–orbit coupling, but for the values that name the coupling", "program": "dft", "known_error": "In our tests on 150 semiconductors to which it gave 1 to 4 eV, HSE06 missed the measured gap by 0.3 eV on average, and was up to about 1 eV too narrow in ionic ones."}, "structure": {"cell": {"a": 5.969, "b": 3.916, "c": 13.347}, "sites": [["Sr", "4c", 0.2527, 0.25, 0.0989], ["Zn", "4c", 0.3234, 0.25, 0.8174], ["O", "4c", 0.1527, 0.25, 0.6954], ["S", "4c", 0.2549, 0.25, 0.4164]], "relaxed_in": "r²SCAN", "starting_structure": "a calculated one from the Open Quantum Materials Database"}, "values": {"band_gap_eV": 3.8, "gap_type": "direct", "valence_top_at": "Γ", "conduction_bottom_at": "Γ", "least_direct_gap_eV": 3.8, "band_gap_with_spin_orbit_eV": 3.79}, "ground_state": {"method": "r²SCAN", "program": "dft", "energy_above_hull_meV_per_atom": 9, "band_gap_eV": 3.09, "magnetic_order": "none"}, "notes_on_the_results": {"notes": ["The gap with spin–orbit coupling is HSE06's, less the 0.01 eV that the coupling takes from the gap in r²SCAN on this structure.", "The remaining notes are on the crystal's structure and ground state.", "The crystal lies 9 meV per atom above another structure of this formula, one from OQMD in space group P6_3mc."]}, "run_times": {"this_property": ["HSE06 single point with band energies (16 atoms, 30 k-points, bands at 2 k-points): 19 s on 16 vCPUs (AMD EPYC).", "r²SCAN+SOC single point with band energies (16 atoms, 30 k-points, with a search for the band edges over many further k-points): 18 s on 16 vCPUs (AMD EPYC).", "Together these used 9.9 vCPU-minutes.", "Of these, the runs added for a study of the band edges with spin–orbit coupling (methods run: r²SCAN+SOC) used 4.8 vCPU-minutes.", "A calculation may also rest on runs that weren't added for it."]}}